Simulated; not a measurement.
{"formula": "K4SiSe4", "space_group": "P4_2/nmc", "property": "band gap", "method": {"name": "HSE06, without phonons or spin–orbit coupling, but for the values that name the coupling", "program": "dft", "known_error": "In our tests on 150 semiconductors to which it gave 1 to 4 eV, HSE06 missed the measured gap by 0.3 eV on average, and was up to about 1 eV too narrow in ionic ones."}, "caution": "The crystal's structure or ground state is in some doubt; see the notes after the results.", "structure": {"origin_choice": 2, "cell": {"a": 9.059, "c": 6.869}, "sites": [["K", "8g", 0.25, 0.0232, 0.589], ["Si", "2a", 0.75, 0.25, 0.75], ["Se", "8g", 0.25, 0.5397, 0.0659]], "relaxed_in": "r²SCAN+rVV10", "starting_structure": "a calculated one from the Alexandria database"}, "values": {"band_gap_eV": 3.25, "gap_type": "direct", "valence_top_at": "Γ", "conduction_bottom_at": "Γ", "least_direct_gap_eV": 3.25, "band_gap_with_spin_orbit_eV": 3.22}, "ground_state": {"method": "r²SCAN+rVV10", "program": "dft", "energy_above_hull_meV_per_atom": 20, "band_gap_eV": 2.67, "magnetic_order": "none"}, "notes_on_the_results": {"notes": ["The gap with spin–orbit coupling is HSE06's, less the 0.03 eV that the coupling takes from the gap in r²SCAN on this structure.", "The remaining notes are on the crystal's structure and ground state.", "The crystal lies 20 meV per atom above another structure of this formula, one built by analogy with a form of Cs₄SiSe₄, in space group P-43n."]}, "run_times": {"this_property": ["HSE06 single point with band energies (18 atoms, 16 k-points, bands at 2 k-points): 42 s on 16 vCPUs (Intel Xeon).", "r²SCAN single point, 2 runs (18 atoms): 12 s (16 k-points) and 20 s (72 k-points) on 4 vCPUs (Intel Xeon).", "r²SCAN single point with band energies (18 atoms, 16 k-points, bands at 27 k-points): 6 s on 16 vCPUs (AMD EPYC).", "r²SCAN single point with band energies (18 atoms, 16 k-points, bands at 7 k-points): 17 s on 4 vCPUs (Intel Xeon).", "r²SCAN+SOC single point with band energies (18 atoms, 16 k-points, with a search for the band edges over many further k-points): 35 s on 16 vCPUs (Intel Xeon).", "Together these used 25 vCPU-minutes.", "Of these, the runs added for a study of the band edges with spin–orbit coupling (methods run: r²SCAN, r²SCAN+SOC) used 14 vCPU-minutes.", "A calculation may also rest on runs that weren't added for it."]}}